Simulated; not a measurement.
{"title": "The residual resistivity of CuAl2 (θ phase) with Pt on sites of Cu, 2.9 for each 100 of all its sites, which is 9% of its Cu sites", "composition, at.%": {"Cu": 30.5, "Al": 66.7, "Pt": 2.9}, "the perfect crystal": "CuAl2 (θ phase), I4/mcm (140)", "series": ["The residual resistivity of CuAl2 (θ phase) with Pt on sites of Cu", "The residual resistivity of CuAl2 (θ phase) with defects, about 3 for each 100 of all the crystal's sites", "The residual resistivity of aluminides with Pt on sites of the other element, about 3 for each 100 of all the crystal's sites"], "method": "The Kubo–Greenwood formula, summed by our own script on the levels and velocities of plane-wave PAW DFT in VASP 6.6.1, in r²SCAN, PBEsol and LDA, all on structures that PBEsol relaxed at 400 eV on 2×2×2 k-points. Each method has one self-consistent run on each cell, on 8 other inequivalent k-points, at 400 eV, with a Gaussian smearing of 0.1 eV and the PBE PAW datasets Al, Cu and Pt. The runs have no spin, and no moments were tried. A periodic cell conducts perfectly by itself, so each one's conductivity, as a mean over directions, was summed with an added scattering rate η of 0.1 to 0.5 eV (a Lorentzian's half width), and fitted to 1/(ρ + aη) + cη. The result is the cells' mean ρ, and the extrapolation is our own. The atoms are at rest, so it leaves out phonons, as well as grain boundaries, surfaces, spin–orbit coupling and localisation beyond the cell.", "structures found by": "Three supercells of different shapes each had 70 Cu and 140 Al sites. In each, 6 random Cu atoms were replaced by Pt. Each cell was shaken and relaxed on the learned potential PET-MAD, and PBEsol then relaxed its atoms and its cell. The disorder is frozen in, and wasn't annealed. We didn't calculate whether the crystal would hold so much, or would hold it in this form, so a real film may instead have other defects, clusters or a second phase.", "our tests": "We compared about 680 of our results with about 3 defects for each 100 sites, in PBEsol, with the dilute limit by another method and program, which they needn't match exactly. In hosts with ample carriers, about 530 defects with no spin gave a median of 0.99 times that limit, with four fifths between 0.78 and 1.22 times, and all between 0.3 and 2.5. Another 70 weak scatterers, whose limit is under 5 µΩ·cm, gave 0.8 to 2.3 times, and 34 that were run with spin 0.2 to 1.9. In semimetals and other hosts with few carriers, 46 gave 0.1 to 3.3 times. That leaves out the cases that we call unresolved and ten whose guests lay in another place, and no larger amount was compared. The functionals share these errors, so their spread is no bound on them.", "lab check": "This method narrowly passed its lab check on crystals. r²SCAN (or PBEsol, for three with moments) was off by a factor of 1.32 on average, where our limit for passing is 1.35, against the measured residual resistivities of 21 crystals with 2 to 26% of vacancies or solutes. It gave 0.6 to 1.3 times the measured value, but 3.5 times for one nitride whose perfect crystal is unstable. It put in the right order all ten pairs that differ only in amount, and whose measured values differ by over 20%. None had interstitials or exchanged atoms, and none was of NiAl, TiN, Ru, Mo, Rh or Ir.", "doubts": ["The perfect crystal should give zero, but gives 0.77 µΩ·cm in r²SCAN, 0.72 µΩ·cm in PBEsol and 0.66 µΩ·cm in LDA, as the fit can take low transitions between a crystal's own bands for scattering. This value may be too high by about as much."], "the methods' range, as % of their mean": 12, "each element's rough share of the states at the Fermi level within the atoms' spheres, in r²SCAN, %": {"Cu": 49, "Al": 44, "Pt": 8}, "the first cell": {"vectors, Å": [[-12.025, -5.996, 4.788], [-6.046, 12.014, -4.843], [-3.051, -9.033, -12.128]], "atoms, Å": [["Al", -17.12, -2.04, -9.75], ["Al", -16.02, -6.97, -7.35], ["Al", -16.03, -5.06, -9.8], ["Al", -17.14, -3.94, -7.35], ["Al", -14.16, 0.91, -12.11], ["Al", -13.02, -3.95, -9.78], ["Al", -13.05, -2.06, -12.16], ["Al", -14.13, -0.97, -9.75], ["Al", -5.08, -8.06, -9.66], ["Al", -10.06, -0.99, -12.15], ["Al", -10.06, 0.94, -14.53], ["Al", -11.12, 2.02, -12.12], ["Al", -14.12, -5.05, -7.32], ["Al", -13.03, -9.98, -4.9], ["Al", -13.03, -8.08, -7.31], ["Al", -14.11, -6.98, -4.88], ["Al", -11.11, -2.05, -9.73], ["Al", -10.0, -6.96, -7.27], ["Al", -10.01, -5.05, -9.76], ["Al", -11.12, -3.95, -7.29], ["Al", -8.15, 0.93, -12.13], ["Al", -7.03, -3.98, -9.69], ["Al", -7.03, -2.09, -12.14], ["Al", -8.14, -0.96, -9.7], ["Al", -8.09, -5.05, -7.29], ["Al", -13.03, 2.04, -9.7], ["Al", -6.99, -8.08, -7.26], ["Al", -8.08, -6.97, -4.84], ["Al", -5.1, -2.09, -9.69], ["Al", -10.03, 5.05, -12.1], ["Al", -4.0, -5.06, -9.68], ["Al", -5.08, -3.98, -7.27], ["Al", -11.1, -8.08, -4.84], ["Al", -16.04, -0.96, -7.33], ["Al", -16.06, 0.94, -9.71], ["Al", -17.13, 2.04, -7.3], ["Al", -14.12, 0.95, -7.29], ["Al", -13.02, -3.95, -4.92], ["Al", -13.04, -2.05, -7.33], ["Al", -14.11, -0.96, -4.92], ["Al", -11.11, 3.96, -9.71], ["Al", -10.03, -0.96, -7.3], ["Al", -10.05, 0.96, -9.71], ["Al", -11.12, 2.05, -7.29], ["Al", -2.08, -5.06, -7.26], ["Al", -7.02, 2.07, -9.69], ["Al", -19.07, -2.03, -7.32], ["Al", -8.12, 5.05, -9.71], ["Al", -11.09, -2.04, -4.88], ["Al", -9.98, -6.97, -2.46], ["Al", -10.0, -5.05, -4.88], ["Al", -11.09, -3.95, -2.47], ["Al", -8.12, 0.95, -7.24], ["Al", -7.01, -3.97, -4.87], ["Al", -7.01, -2.08, -7.25], ["Al", -8.11, -0.97, -4.84], ["Al", -17.12, -2.04, -4.92], ["Al", -3.99, -0.97, -7.24], ["Al", -16.01, -5.05, -4.91], ["Al", -5.11, 2.06, -7.27], ["Al", -5.08, -2.08, -4.83], ["Al", -10.02, 5.05, -7.29], ["Al", -3.99, -5.06, -4.86], ["Al", -5.06, -3.96, -2.44], ["Al", -14.1, -5.04, -2.53], ["Al", -19.06, 2.04, -4.91], ["Al", -13.02, -8.07, -2.49], ["Al", -2.08, -0.98, -4.85], ["Al", -17.14, 3.94, -4.91], ["Al", -16.02, -0.94, -2.51], ["Al", -16.03, 0.95, -4.9], ["Al", -17.11, 2.04, -2.5], ["Al", -8.08, -5.05, -2.45], ["Al", -13.01, 2.05, -4.89], ["Al", -13.03, 3.96, -7.28], ["Al", -14.11, 5.05, -4.89], ["Al", -14.09, 0.96, -2.49], ["Al", -12.98, -3.93, -0.08], ["Al", -13.01, -2.04, -2.51], ["Al", -14.1, -0.93, -0.08], ["Al", -11.11, 3.96, -4.89], ["Al", -10.01, -0.96, -2.45], ["Al", -10.02, 0.96, -4.89], ["Al", -11.1, 2.04, -2.47], ["Al", -8.11, 6.95, -7.27], ["Al", -7.01, 2.05, -4.84], ["Al", -7.03, 3.97, -7.29], ["Al", -8.1, 5.06, -4.87], ["Al", -11.07, -2.04, -0.03], ["Al", -16.01, 5.06, -2.46], ["Al", -9.98, -5.05, -0.06], ["Al", -11.07, -3.94, 2.4], ["Al", -8.1, 0.95, -2.46], ["Al", -6.97, -3.95, -0.04], ["Al", -6.99, -2.06, -2.44], ["Al", -8.08, -0.96, -0.05], ["Al", -5.09, 3.96, -4.88], ["Al", -3.98, -0.98, -2.44], ["Al", -3.98, 0.95, -4.84], ["Al", -5.09, 2.06, -2.41], ["Al", -2.07, 0.94, -2.38], ["Al", -7.02, 8.03, -4.86], ["Al", -7.0, 9.94, -7.23], ["Al", -2.05, -0.98, 0.03], ["Al", -14.09, 6.98, -2.46], ["Al", -12.99, 2.05, -0.1], ["Al", -13.01, 3.97, -2.49], ["Al", -17.15, -3.96, -12.22], ["Al", -5.05, -2.06, -0.04], ["Al", -10.0, 5.06, -2.48], ["Al", -10.02, 6.96, -4.87], ["Al", -11.1, 8.05, -2.45], ["Al", -14.13, -5.05, -12.2], ["Al", -13.05, -9.99, -9.74], ["Al", -10.0, 0.96, -0.07], ["Al", -14.13, -6.97, -9.77], ["Al", -8.08, 6.96, -2.44], ["Al", -6.98, 2.06, -0.08], ["Al", -7.01, 3.97, -2.47], ["Al", -11.13, -3.96, -12.18], ["Al", -17.12, 3.96, -0.06], ["Al", -3.98, 5.07, -2.4], ["Al", -16.03, 0.96, -0.1], ["Al", -8.15, -0.97, -14.6], ["Al", -11.13, -8.09, -9.77], ["Al", -16.07, -0.98, -12.17], ["Al", -10.02, -11.09, -9.76], ["Al", -11.12, -9.98, -7.29], ["Al", -8.11, -5.05, -12.1], ["Al", -7.0, -9.98, -9.75], ["Al", -3.96, 0.95, 0.0], ["Al", -8.11, -6.97, -9.71], ["Al", -17.14, -8.07, -9.8], ["Al", -4.0, -6.98, -12.05], ["Al", -12.98, -2.03, 2.39], ["Al", -5.09, -3.98, -12.09], ["Al", -14.11, -11.06, -7.32], ["Al", -19.05, -3.94, -9.78], ["Al", -19.07, -2.05, -12.14], ["Al", -20.16, -0.95, -9.74], ["Cu", -6.06, -0.01, -10.92], ["Cu", -15.1, -3.02, -10.97], ["Cu", -15.08, -3.0, -8.55], ["Cu", -12.11, -0.02, -13.35], ["Cu", -12.09, -0.01, -10.94], ["Cu", -15.08, -9.01, -6.12], ["Cu", -15.06, -9.02, -3.69], ["Cu", -12.06, -6.02, -6.03], ["Cu", -9.07, -3.0, -10.93], ["Cu", -9.07, -3.01, -8.51], ["Cu", -9.05, -9.02, -6.0], ["Cu", -15.08, 2.99, -8.48], ["Cu", -6.04, -6.02, -8.47], ["Cu", -6.04, -6.02, -6.07], ["Cu", -18.1, 0.0, -8.53], ["Cu", -18.09, 0.0, -6.12], ["Cu", -15.08, -3.02, -6.14], ["Cu", -15.07, -2.99, -3.73], ["Cu", -12.09, 0.0, -8.52], ["Cu", -12.06, -0.01, -6.1], ["Cu", -9.07, 2.99, -10.9], ["Cu", -9.07, 3.0, -8.49], ["Cu", -12.04, -6.01, -3.68], ["Cu", -12.06, -6.01, -1.34], ["Cu", -9.06, -3.01, -6.09], ["Cu", -9.05, -3.01, -3.66], ["Cu", -6.04, -0.01, -5.97], ["Cu", -6.03, -6.01, -3.65], ["Cu", -12.06, 6.01, -6.09], ["Cu", -3.03, -3.02, -6.06], ["Cu", -3.02, -3.03, -3.64], ["Cu", -6.06, 6.0, -8.49], ["Cu", -6.04, 6.0, -6.07], ["Cu", -15.08, 3.0, -6.09], ["Cu", -15.06, 3.0, -3.69], ["Cu", -15.06, -3.01, -1.36], ["Cu", -12.06, 0.0, -3.69], ["Cu", -12.06, -0.01, -1.27], ["Cu", -9.06, 3.0, -6.08], ["Cu", -9.06, 3.0, -3.68], ["Cu", -12.03, -5.99, 3.68], ["Cu", -9.04, -3.01, -1.24], ["Cu", -9.01, -2.99, 1.18], ["Cu", -6.05, -0.01, -3.63], ["Cu", -6.02, 0.0, -1.25], ["Cu", -9.05, 9.01, -6.06], ["Cu", -9.05, 9.0, -3.64], ["Cu", -15.07, 3.01, -1.3], ["Cu", -18.09, -6.01, -11.08], ["Cu", -12.06, 6.01, -3.68], ["Cu", -12.05, 6.01, -1.26], ["Cu", -12.03, 0.03, 1.16], ["Cu", -15.09, -9.03, -8.54], ["Cu", -9.04, 3.01, -1.28], ["Cu", -12.07, -6.02, -11.05], ["Cu", -6.04, 6.01, -3.65], ["Cu", -9.08, -3.03, -13.36], ["Cu", -12.08, -12.04, -8.53], ["Cu", -12.06, -12.02, -6.11], ["Cu", -9.08, -9.02, -11.02], ["Cu", -3.01, 2.99, -1.11], ["Cu", -6.06, -6.03, -10.88], ["Cu", -9.09, 2.97, -15.72], ["Cu", -9.08, 3.0, -13.31], ["Pt", -18.11, -6.02, -8.58], ["Pt", -12.06, -6.02, -8.54], ["Pt", -6.06, -0.01, -8.46], ["Pt", -3.03, 3.01, -3.63], ["Pt", -12.04, -6.01, 1.17], ["Pt", -9.05, -9.04, -8.51]]}, "run_times": ["relaxations with the learned potential PET-MAD, and not DFT, 4 runs (210 atoms): 32 to 43 s each on 4 vCPUs (AMD EPYC).", "PBEsol relaxation, in VASP, 4 runs (210 atoms): 405 to 4,624 s each on 32 vCPUs (AMD EPYC, Intel Xeon).", "r²SCAN single point with optical matrix elements, in VASP, 6 runs (210 atoms): 1,344 to 8,173 s each on 32 vCPUs (AMD EPYC, Intel Xeon).", "PBEsol single point with optical matrix elements, in VASP, 6 runs (210 atoms): 876 to 2,351 s each on 32 vCPUs (AMD EPYC, Intel Xeon).", "LDA single point with optical matrix elements, in VASP, 6 runs (210 atoms): 1,351 to 2,149 s each on 32 vCPUs (AMD EPYC, Intel Xeon)."]}